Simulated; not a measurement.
{"formula": "Mn(AsF6)2", "space_group": "P-1", "property": "altermagnetism and spin splitting", "method": {"name": "r²SCAN+U+rVV10 (U = 1.7 eV on Mn)", "program": "dft", "known_error": "Its classing of a given order agreed with a second analysis for all 137 antiferromagnets in our tests, so it is as sure as the calculated order and structure."}, "notes": ["These values belong to the calculated collinear order, which may well not be the real one, and another order would have others.", "The remaining notes are on the crystal's structure and ground state.", "In our tests on five chlorides and bromides, the gap in r²SCAN with a U was up to 1.5 eV too narrow. We have tested no fluoride, whose gap may be several eV too narrow.", "r²SCAN+U+rVV10 can choose the wrong magnetic order, or give one to a crystal that really has none."], "structure": {"cell": {"a": 4.878, "b": 5.328, "c": 8.355, "alpha": 74.46, "beta": 90.01, "gamma": 62.47}, "sites": [["Mn", "1a", 0, 0, 0], ["As", "2i", 0.2532, 0.5111, 0.7355], ["F", "2i", -0.0179, 0.7287, 0.5638], ["F", "2i", -0.0009, 0.7194, 0.8615], ["F", "2i", 0.0724, 0.2804, 0.7907], ["F", "2i", 0.4289, 0.7271, 0.714], ["F", "2i", 0.4888, 0.7264, 0.3593], ["F", "2i", 0.4906, 0.7249, 0.067]], "relaxed_in": "r²SCAN+U+rVV10 (U = 1.7 eV on Mn)", "starting_structure": "a guess, made by putting other elements into another crystal's structure, and relaxing or resizing it with learned potentials"}, "values": {"is_altermagnet": false, "largest_spin_moment_within_a_sphere_μB": 4.29}, "ground_state": {"method": "r²SCAN+U+rVV10", "program": "dft", "energy_above_hull_meV_per_atom": 0, "magnetic_order": "antiferromagnetic"}, "notes_on_the_results": {"notes": ["In the calculated order, spins are parallel out to 4.88 Å, and opposed in all of the Mn–Mn pairs at 5.31 Å and in all at 5.33 Å. The real crystal's pattern can be another.", "It isn't an altermagnet, since a translation takes one spin's atoms to the other's, which makes the two spins' bands the same at every k-point. None of the orders that were searched is one."]}}